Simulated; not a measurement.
{"formula": "RbZn4(BO3)3", "space_group": "P2/c", "property": "point defect", "of": {"defect": "interstitial H"}, "method": {"name": "r²SCAN supercell at one k-point, searched from several starting structures in PBEsol, corrected for its size, and set against HSE06's band edges", "program": "VASP 6.6.1, with our DFT code for the band edges and the permittivity, and pydefect 0.10.1 for the correction", "known_error": "Hydrogen's levels were 0.07 eV from measured ones on average in eight semiconductors, though in wide gaps it came out deep where a shallow state is also seen; formation energies were 0.5 eV off for Schottky and Frenkel pairs, nearly all in halides, and a like calculation of neutral oxygen vacancies was 0.8 eV off."}, "notes": ["Charges from +1 to −1 were calculated, in a supercell of 68 atoms whose images lie 8.5 Å apart. There, at one mean-value k-point, away from Γ, VASP relaxed ten defect structures with PBEsol, and then, with r²SCAN, the best at each charge that the defect held. A relaxation stops, often at its first step in the second functional, once it is predicted to gain under 4 meV more in the first or 8 meV in the second, and that gain is counted. One that runs out of steps may have up to 50 meV left. The size correction (after Kumagai and Oba) uses a static permittivity of 6.7 to 8.2 by axis.", "Only its likeliest places were calculated, so a lower one may have been missed. Only the nearest neighbours are listed, so longer bonds may be left out. HSE06 often makes so wide a gap too narrow, by a few tenths of an eV or, in the widest, by over 2 eV, so levels may lie further from one edge or both than is given, and one just inside the true gap may be missed. The edges' error also passes into the formation energies of charged states, and of those with a shallow or localised carrier.", "The remaining notes are on the crystal's structure and ground state.", "The gap in r²SCAN is typically 20 to 30% too narrow, by our tests."], "caution": "Some of these results are doubtful; see the notes after them.", "structure": {"cell": {"a": 6.854, "b": 5, "c": 12.696, "beta": 92.46}, "sites": [["Rb", "2e", 0, 0.2289, 0.25], ["Zn", "4g", 0.209, 0.3348, 0.5609], ["Zn", "4g", 0.487, 0.1494, 0.1246], ["B", "2f", 0.5, 0.6538, 0.25], ["B", "4g", 0.1897, 0.1531, 0.9535], ["O", "2f", 0.5, 0.3773, 0.25], ["O", "4g", 0.0436, 0.2525, 0.8914], ["O", "4g", 0.2628, 0.1057, 0.4381], ["O", "4g", 0.2737, 0.2956, 0.0378], ["O", "4g", 0.4065, 0.2087, 0.669]], "relaxed_in": "r²SCAN", "starting_structure": "a measured one from the Crystallography Open Database"}, "values": {"host_band_gap_eV": 4.76, "stable_charges": [1, -1], "transition_levels": [{"charges": "+1/-1", "above_valence_band_eV": 3.57, "below_conduction_band_eV": 1.2}], "formation_energy_with_fermi_level_at_valence_band_top_eV": {"+1": -1.77, "-1": 5.37}, "formation_energy_with_fermi_level_in_mid_gap_eV": 0.61, "growth_for_these_energies": {"favours_the_defect": "most", "chemical_potentials_from_elements_at_0_K_eV": {"H": -0.71}, "in_equilibrium_with": ["H₂ gas at 1000 K and 1 bar"]}}, "ground_state": {"method": "r²SCAN", "program": "our DFT code", "energy_above_hull_meV_per_atom": 4, "magnetic_order": "none"}, "notes_on_the_results": {"notes": ["Aligned by the mean electrostatic potential, HSE06's valence-band top lies 0.91 eV below r²SCAN's, and its conduction-band bottom 0.41 eV above r²SCAN's, whose gap is 3.44 eV with the supercell's settings. Unless it is said below, a deep level stays put while those edges move, so its depth changes by that edge's shift.", "The level (+1/−1) takes more than one electron at once (negative U), and there the charge 0 lies 0.29 eV higher with its electron self-trapped (and its self-interaction taken out).", "At a charge of +1, it has 1 O at 0.99 Å. At a charge of −1, it has 1 B at 1.27 Å.", "The following capture's numbers are only for information, and aren't settled, since one of its two states is never stable. At a charge of 0 the defect can capture a hole from the valence-band top, which frees 3.86 eV. The atoms then move, by 6.6 amu^½ Å in mass-weighted distance, and give 1.96 eV to phonons, so the emission peaks at 1.90 eV. Of that relaxation, 0.40 eV is the correction for the cell's size, mostly for the ions' polarisation beyond it. The motion and its forces are only those within the cell. By the forces that set off that motion, the phonons' mean energy is 50 meV, and so the Huang–Rhys factor is 39. That makes the band 0.74 eV wide at half its height in the cold, and 0.85 eV at 300 K. The two states' parabolas cross 0.46 eV up, which is the classical barrier to capture without light. Any error in HSE06's gap passes into these energies. This capture is at the level (+1/0), 3.86 eV above the valence-band top and 0.90 eV below the conduction-band bottom. That isn't among the levels above, since the state at a charge of 0 misses being stable by 0.29 eV where it comes nearest. In that state the electron traps itself. 48% of its orbital is on one Zn, with 31% in all on four O nearby. The Zn's 4 bonds to O, of 1.89 to 2.14 Å, lengthen by between 0.10 and 0.84 Å. The Zn moves 0.19 Å relative to those neighbours.", "With the Fermi level at the valence-band top, the formation energy is 2.09 eV at a charge of 0. By these runs that charge is never stable.", "H₂ is taken as no richer than at 1000 K and 1 bar, and all else is at 0 K. Steam and hydrogen's other gaseous compounds are counted only as solids at 0 K, so in a crystal that hydrogen reduces easily the true formation energy is higher. With the Fermi level less than 1.77 eV above the valence-band top its energy is below zero, so it would form until it had pushed the Fermi level back."]}, "run_times": {"this_property": ["Our DFT code, r²SCAN single point (34 atoms, 24 k-points): 45 s on 4 vCPUs (Intel Xeon).", "Our DFT code, HSE06 single point with band energies (34 atoms, 18 k-points, bands at 1 k-point): 2.6 min on 16 vCPUs (Intel Xeon).", "Our DFT code, r²SCAN single point with band energies (34 atoms, 50 k-points, bands at 4 k-points): 18 s on 16 vCPUs (Intel Xeon).", "Our DFT code, r²SCAN DFPT Γ-point phonons, permittivity and Born charges with their ground state (34 atoms, 24 k-points, further k-points of its own for the field's response): 3.3 min on 16 vCPUs (Intel Xeon).", "pydefect, finite-size charge corrections, 13 runs: 2 to 4 s each on 4 vCPUs (AMD EPYC), summing to 32 s.", "Its runs, timed or not, include those on the perfect crystal, and any on an element, but not those behind its hull of competing phases."]}}